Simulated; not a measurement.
{"formula": "CaRuO3", "space_group": "Cmcm", "property": "effective masses", "method": {"name": "r²SCAN without spin–orbit coupling or phonons, as the bare bands' conductivity masses, averaged over each edge's carriers at 300 K", "program": "The DFT code and BoltzTraP2 26.3.1", "known_error": "We have no test on magnets, whose masses depend strongly on the functional."}, "notes": ["A carrier's mass is the harmonic mean over directions.", "The distance to the next band is the least at one k-point, among the states within 0.1 eV of the edge.", "The masses are averaged over magnetic domains.", "The moments are held in their order, which a real crystal may have lost at 300 K. Another order, even of nearly the same energy, can halve or double a heavy mass.", "The remaining notes are on the crystal's structure and ground state.", "r²SCAN can choose the wrong magnetic order, or give one to a crystal that really has none."], "caution": "Some of these results are doubtful; see the notes after them.", "structure": {"cell": {"a": 3.132, "b": 9.772, "c": 7.289}, "sites": [["Ca", "4c", 0, 0.2499, 0.25], ["Ru", "4a", 0, 0, 0], ["O", "4c", 0, 0.929, 0.25], ["O", "8f", 0, 0.3728, 0.5514]], "relaxed_in": "r²SCAN", "starting_structure": "a calculated one from the Alexandria database"}, "values": {"electron_mass_mₑ": 1.3, "electron_masses_by_direction_mₑ": {"along c": 0.66, "along a": 1.3, "along b": 14}, "electron_density_of_states_mass_mₑ": 2.9, "effective_density_of_conduction_states_at_300_K_per_cm3": 1.3e+20, "distance_to_the_next_conduction_band_of_its_spin_eV": 0.02, "hole_mass_mₑ": 2.4, "hole_masses_by_direction_mₑ": {"along a": 0.9, "along c": 13, "along b": 24}, "hole_density_of_states_mass_mₑ": 14, "effective_density_of_valence_states_at_300_K_per_cm3": 1.4e+21, "distance_to_the_next_valence_band_of_its_spin_eV": 0.0}, "ground_state": {"method": "r²SCAN", "program": "dft", "energy_above_hull_meV_per_atom": 0, "magnetic_order": "antiferromagnetic"}, "notes_on_the_results": {"notes": ["Two bands of one spin meet at the valence top.", "The gap of these bands, 0.39 eV, is well under HSE06's, 1.78, but HSE06 can overstate the gaps of such compounds, so either may be the nearer.", "The real crystal may be a metal, without these band edges.", "The magnetic cell is twice as large as the crystal's primitive cell. That folds the bands, so the next band can be the same one, brought from another wavevector.", "The remaining notes are on the crystal's structure and ground state.", "Without a U, the gap in r²SCAN of a compound with moments on an open d shell can be several times too narrow.", "The ground state leaves out spin–orbit coupling, which is strong on Ru, and can change or remove the moments, and with them the order and any gap."]}, "run_times": {"this_property": ["r²SCAN single point with band energies, 6 runs (20 atoms, 180 k-points, spin-polarised): from 13 s (bands at 2 k-points) to 36 s (bands at 320 k-points) on 16 vCPUs (AMD EPYC), summing to 2.6 min.", "BoltzTraP2, band interpolation and Boltzmann transport (20 atoms, 14 bands, 576 irreducible k-points): 9 s on 4 vCPUs (AMD EPYC).", "Together these used 42 vCPU-minutes."]}}